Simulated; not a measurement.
{"formula": "LaY3Mg2", "space_group": "P4/mmm", "property": "orbital make-up of the electronic states", "method": {"name": "r²SCAN, with Löwdin's projections of the states", "program": "our DFT code", "known_error": "In our tests on 61 crystals, our DFT code and VASP agreed within 0.05 eV on a centre and 1 point on a share nine times in ten, but another choice of orbitals often changes a share by 10 to 60% of itself, and typically moves a centre by 0.1 eV, or by 0.3 for an early metal's d and 0.7 for a metal's p."}, "notes": ["Our DFT code projects the states on free atoms' orbitals, made orthogonal by Löwdin's method, and our own script averages over energy, so counts and shares are approximate.", "A shell's centre is the mean energy of the middle 80% of its filled states, over all its element's atoms, and its marks are the means around their 10% and 90% points. Its count includes its share of the bonds, so a formally empty shell has one too.", "Energies are from the Fermi level, and states are counted down to −12 eV, or −17 for La 5d and Y 4d. A shell may have gaps between its marks, so its centre is a mean and needn't be a level. Weight in a distant band can pull a mark far out, and the centre too.", "Densities of states are of both spins, and are converged to about 5%, except beside narrow peaks and in dips. Those at the Fermi level are averaged over about 0.1 eV, so beside a steep edge they take in its tail.", "The rest of the states lies in shells that aren't named, such as most elements' outer s, or in no orbital, as between the atoms. Most metals' empty p shells aren't projected on, so their neighbours' counts and shares take in part of that weight.", "The d shells of La and Y are wide enough to take in part of the neighbours' states, so their weight in the filled states and at the Fermi level can be too high.", "The f shell of La is empty in the free atom, so its count is mixed in from other states, and its weight in the filled states and at the Fermi level depends much on the projection."], "caution": "The crystal's structure or ground state is in some doubt; see the notes after the results.", "structure": {"cell": {"a": 3.782, "c": 12.744}, "sites": [["La", "1a", 0, 0, 0], ["Y", "1d", 0.5, 0.5, 0.5], ["Y", "2h", 0.5, 0.5, 0.1984], ["Mg", "2g", 0, 0, 0.3498]], "relaxed_in": "r²SCAN", "starting_structure": "a calculated one from the Alexandria database"}, "values": {"filled_shells": {"La 5d": {"electrons_per_atom": 2.5, "centre_eV": -0.81, "lower_mark_eV": -1.8, "upper_mark_eV": -0.1}, "La 4f": {"electrons_per_atom": 0.1, "centre_eV": -0.39, "lower_mark_eV": -1.2, "upper_mark_eV": -0.1}, "Y 4d": {"electrons_per_atom": 2.3, "centre_eV": -0.93, "lower_mark_eV": -2.5, "upper_mark_eV": -0.1}}, "states_at_the_fermi_level_per_eV_per_atom": 1.01, "mean_states_per_eV_per_atom_in_ranges_from_the_fermi_level": {"−1.5 to 0 eV": 1.05, "−0.3 to 0 eV": 1.41, "0 to 0.3 eV": 0.89, "0 to 1.5 eV": 0.96}, "shares_at_the_fermi_level_percent": {"Y 4d": 55, "La 5d": 23, "La 4f": 2, "the rest": 20}, "states_at_the_fermi_level_per_eV_per_atom_of_its_element": {"La 5d": 1.37, "La 4f": 0.11, "Y 4d": 1.11}}, "ground_state": {"method": "r²SCAN", "program": "our DFT code", "energy_above_hull_meV_per_atom": 28, "magnetic_order": "ferromagnetic", "kind_of_order_is_decided_in_this_method": false}, "notes_on_the_results": {"notes": ["Within 1.5 eV of the Fermi level the density of states, per eV and atom and averaged over about 0.1 eV, is highest (1.51) at −0.15 eV. Within 1.5 eV of the Fermi level it is lowest (0.61) at the lower end of that range.", "The remaining notes are on the crystal's structure and ground state.", "The magnetic order is undecided, since the lowest states are too close to rank with confidence. DFT often gives a metal weak moments that the real one lacks, so this one's may not be real."]}, "run_times": {"this_property": ["Our DFT code, r²SCAN single point with density of states, 4 runs (6 atoms, 1,734-point k-mesh for the density of states, spin-polarised): from 24 s (243 k-points) to 77 s (980 k-points) on 16 vCPUs (AMD EPYC), summing to 2.9 min."]}}